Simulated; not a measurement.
{"material": "amorphous In₈₄Sn₆Ga₅Zn₅ oxide", "family": "amorphous oxide semiconductors", "design": {"base": "In", "second": "Sn", "second_percent": 6, "third": "Zn", "third_percent": 5, "fourth": "Ga", "fourth_percent": 5}, "nominal_atomic_percent": {"Ga": 2.0, "In": 33.53, "O": 60.08, "Sn": 2.4, "Zn": 2.0}, "method": "One cell of this glass, which learned potentials quenched from the melt and DFT then relaxed. One cell's values scatter about the glass's. Springs kept the hot anions from pairing. So fast a quench leaves more disorder than a real glass has, and the composition may really crystallise or unmix. VASP then calculated the cells in r²SCAN+rVV10 at one k-point, without spin. A cell counts as relaxed if no force is over 0.15 eV/Å. A learned potential proposes how the ions follow a strain or a field, and directions in which it slides are pinned. That can leave one cell's modulus a fifth too high. The moduli are Voigt's averages, an upper bound. Neighbours are counted within 1.32 times the cation's usual distance to its three nearest anions, and their means are over the cations. The mean bond length averages each kind of bond's median. The formation energy is from the elements' crystals and molecules, whose runs had their own cutoff and k-meshes, with no correction. The electrons' responses are plain r²SCAN's. ε∞ is from our DFT code, by perturbation theory on a 3×3×3 mesh, with the cells as VASP had relaxed them. The ions' part of κ is VASP's, with Born charges from a finite field at one k-point. The spectrum is VASP's, of independent electrons on a 3×3×3 mesh, with the empty bands raised by HSE06's shift. Tauc's line is fitted where α is 30,000 to 200,000 per cm, and no gap is given where it ends well below the cells' lowest transitions. The index is at 633 nm, from our DFT code's ε∞, with that spectrum's dispersion.", "check_against_measurements": {"summary": "Against measurements on dense films and bulk glasses of oxides and oxynitrides, this method's mean error, and its root-mean-square error in a change, were: density 1% low and 5% (45 cases); Young's modulus 18% low and 21% (29 cases); index 1% high and 3% (34 cases); dielectric constant κ 3% low and 37% (76 cases); Tauc gap 13% low and 23% (31 cases, and 1 with no value). Over amorphous materials of all sorts, they were 1% high and 2% for 50 bond lengths, and 1% high and 13% for 53 coordination numbers. No formation energy or thermal conductivity was compared. Those cases had ε∞ from VASP's finite field at one k-point, so the index and κ with our DFT code's ε∞ haven't been compared with measurements.", "properties": {"density": {"bar": "met", "least_change_taken_as_resolved": "12%"}, "Young's modulus": {"bar": "missed, with an error in a change of 21% (23% among films), against a bar of 11% and 64% for predicting no change", "least_change_taken_as_resolved": "26%"}, "refractive index": {"bar": "missed, with an error in a change of 4.1% among films, against a bar of 3.5% and 19% for predicting no change", "least_change_taken_as_resolved": "7%"}, "dielectric constant κ": {"bar": "missed, with an error in a change of 37% (45% among films), against a bar of 15% and 90% for predicting no change", "least_change_taken_as_resolved": "57%"}, "mean bond length": {"bar": "missed, with an error in a change of 2.7% among films, against a bar of 2% and 22% for predicting no change", "least_change_taken_as_resolved": "4%"}, "mean coordination number": {"bar": "missed, with an error in a change of 13% (15% among films), against a bar of 10% and 69% for predicting no change", "least_change_taken_as_resolved": "17%"}}}, "atoms_in_the_cell": {"Ga": 2, "In": 34, "O": 62, "Sn": 3, "Zn": 2}, "density_g_per_cm3": 6.77, "youngs_modulus_gpa": 108.672, "mean_coordination": 5.585, "mean_bond_length_angstrom": 2.138, "formation_energy_ev_per_atom": -1.767, "static_dielectric_constant": 17.025, "refractive_index": 2.226, "bulk_modulus_gpa": 101.766, "shear_modulus_gpa": 41.101, "electronic_dielectric_constant": 4.581, "hse06_gap_between_levels_at_gamma_ev": 1.87, "failures": [], "structure_from_the_learned_potential": {"cubic_cell_side_angstrom": 11.094, "positions_angstrom": {"Ga": [[2.807, 7.215, 9.845], [0.022, 5.049, 4.405]], "In": [[6.607, 0.937, 4.098], [5.295, 8.888, 4.49], [6.804, 5.607, 2.882], [3.388, 1.194, 5.758], [3.634, 4.739, 4.41], [11.012, 8.163, 7.607], [3.818, 2.255, 1.815], [2.05, 0.258, 8.573], [0.203, 2.709, 7.905], [6.062, 8.531, 9.676], [1.146, 2.221, 3.814], [9.278, 6.973, 10.247], [5.59, 5.925, 6.876], [9.017, 5.521, 6.77], [1.681, 7.809, 3.907], [6.072, 5.057, 10.378], [8.675, 3.154, 9.592], [10.216, 10.933, 2.574], [5.637, 10.885, 7.372], [8.544, 0.634, 6.999], [8.883, 10.396, 10.081], [0.365, 10.668, 5.722], [9.149, 2.777, 3.954], [7.933, 8.638, 6.744], [3.311, 8.537, 7.061], [1.644, 5.563, 1.136], [5.396, 1.934, 9.357], [0.396, 1.848, 0.383], [7.467, 1.957, 1.252], [0.738, 9.253, 0.304], [9.513, 4.746, 1.38], [4.263, 7.35, 1.754], [9.572, 7.689, 3.763], [2.806, 3.604, 9.881]], "O": [[0.754, 9.356, 2.394], [10.548, 1.092, 4.508], [5.3, 1.805, 5.498], [7.124, 4.607, 7.13], [3.829, 1.105, 7.847], [8.481, 1.083, 2.847], [2.309, 7.789, 0.479], [9.685, 3.889, 8.001], [8.649, 6.41, 2.361], [9.112, 7.203, 8.106], [3.794, 4.913, 6.574], [5.288, 10.748, 9.544], [4.195, 10.158, 5.999], [0.058, 8.738, 4.948], [7.984, 1.984, 5.476], [6.107, 10.29, 3.176], [10.513, 8.708, 9.831], [2.66, 7.141, 5.67], [8.886, 9.316, 2.668], [1.588, 4.2, 8.267], [9.774, 9.977, 6.936], [2.049, 0.255, 4.532], [2.898, 5.993, 2.785], [4.752, 3.894, 9.191], [1.532, 4.33, 5.193], [0.93, 1.005, 2.142], [8.265, 5.165, 10.556], [8.374, 7.177, 5.397], [1.251, 1.943, 9.604], [7.949, 3.786, 2.446], [5.48, 5.658, 1.181], [0.209, 6.479, 3.279], [10.874, 5.903, 0.277], [5.163, 8.973, 0.554], [9.515, 4.493, 5.051], [10.437, 10.945, 0.36], [5.61, 5.319, 4.544], [5.773, 2.119, 2.453], [2.056, 3.406, 0.853], [6.871, 2.866, 10.567], [9.425, 1.154, 8.862], [0.018, 6.259, 6.411], [10.93, 3.71, 2.97], [7.432, 10.993, 0.486], [9.652, 2.807, 0.353], [3.487, 8.702, 3.313], [3.049, 5.575, 10.593], [1.194, 1.289, 6.835], [7.829, 8.399, 11.011], [7.424, 9.699, 8.499], [3.161, 2.762, 3.763], [3.987, 8.389, 9.03], [3.951, 1.687, 10.838], [1.5, 9.682, 7.372], [3.701, 0.145, 1.853], [1.752, 7.112, 8.317], [6.164, 7.75, 2.823], [7.105, 10.458, 5.876], [5.638, 7.969, 6.391], [2.238, 10.371, 10.39], [6.093, 6.582, 8.95], [6.772, 1.541, 7.878]], "Sn": [[7.098, 9.308, 1.691], [4.077, 10.672, 0.025], [1.882, 5.587, 6.881]], "Zn": [[2.359, 10.417, 2.856], [6.53, 2.979, 6.417]]}}, "structure_relaxed_by_dft": {"cubic_cell_side_angstrom": 11.064, "positions_angstrom": {"Ga": [[2.784, 7.18, 9.835], [0.014, 5.05, 4.407]], "In": [[6.588, 0.942, 4.078], [5.275, 8.884, 4.479], [6.806, 5.605, 2.897], [3.36, 1.21, 5.743], [3.644, 4.708, 4.405], [10.992, 8.132, 7.571], [3.799, 2.256, 1.819], [2.062, 0.25, 8.558], [0.181, 2.667, 7.913], [6.042, 8.523, 9.634], [1.132, 2.229, 3.829], [9.25, 6.96, 10.209], [5.578, 5.906, 6.862], [8.987, 5.507, 6.746], [1.683, 7.783, 3.904], [6.044, 5.053, 10.347], [8.621, 3.162, 9.525], [10.178, 10.897, 2.571], [5.629, 10.889, 7.316], [8.546, 0.641, 6.942], [8.857, 10.371, 10.04], [0.377, 10.632, 5.713], [9.12, 2.777, 3.926], [7.916, 8.617, 6.716], [3.317, 8.505, 7.042], [1.621, 5.543, 1.174], [5.38, 1.933, 9.319], [0.387, 1.844, 0.395], [7.449, 1.962, 1.231], [0.725, 9.222, 0.299], [9.48, 4.735, 1.349], [4.251, 7.322, 1.752], [9.557, 7.669, 3.736], [2.797, 3.585, 9.865]], "O": [[0.716, 9.31, 2.392], [10.498, 1.095, 4.535], [5.299, 1.753, 5.529], [7.111, 4.588, 7.169], [3.823, 1.128, 7.836], [8.46, 1.081, 2.827], [2.294, 7.76, 0.509], [9.704, 3.948, 8.009], [8.639, 6.411, 2.327], [9.091, 7.193, 8.067], [3.787, 4.882, 6.559], [5.268, 10.706, 9.5], [4.166, 10.139, 5.978], [0.059, 8.693, 4.957], [7.955, 2.002, 5.453], [6.064, 10.279, 3.146], [10.492, 8.689, 9.784], [2.658, 7.101, 5.659], [8.835, 9.3, 2.675], [1.585, 4.158, 8.245], [9.754, 9.949, 6.912], [2.031, 0.245, 4.519], [2.912, 5.953, 2.803], [4.735, 3.897, 9.147], [1.517, 4.269, 5.176], [0.912, 1.001, 2.162], [8.234, 5.161, 10.517], [8.338, 7.15, 5.361], [1.264, 1.926, 9.598], [7.92, 3.783, 2.428], [5.481, 5.648, 1.188], [0.23, 6.452, 3.234], [10.853, 5.891, 0.251], [5.146, 8.944, 0.556], [9.455, 4.49, 5.019], [10.396, 10.919, 0.353], [5.629, 5.261, 4.565], [5.754, 2.119, 2.441], [2.048, 3.388, 0.885], [6.837, 2.871, 10.528], [9.474, 1.197, 8.777], [0.026, 6.22, 6.343], [10.896, 3.705, 2.942], [7.39, 10.978, 0.466], [9.61, 2.798, 0.317], [3.473, 8.677, 3.304], [3.049, 5.544, 10.598], [1.212, 1.29, 6.814], [7.816, 8.394, 10.971], [7.422, 9.695, 8.468], [3.175, 2.719, 3.795], [3.958, 8.361, 9.02], [3.949, 1.691, 10.815], [1.507, 9.647, 7.36], [3.679, 0.149, 1.856], [1.731, 7.062, 8.299], [6.147, 7.729, 2.839], [7.097, 10.421, 5.827], [5.614, 7.956, 6.386], [2.232, 10.343, 10.384], [6.07, 6.577, 8.921], [6.806, 1.543, 7.877]], "Sn": [[7.064, 9.287, 1.678], [4.075, 10.649, 0.031], [1.874, 5.54, 6.865]], "Zn": [[2.325, 10.388, 2.841], [6.515, 2.981, 6.408]]}}, "run_times": ["melt and quench on the learned potential PET-MAD-S 1.6, 6 runs (100 to 103 atoms): 2,657 to 8,429 s each on 16 vCPUs (AMD EPYC, Intel Xeon).", "r²SCAN response to a field in our DFT code, 4 runs (100 to 103 atoms): 27 to 35 s each on one H100."]}